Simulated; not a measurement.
{"formula": "ZnCl2", "space_group": "Pna2_1", "property": "orbital make-up of the electronic states", "method": {"name": "r²SCAN+rVV10, with Löwdin's projections of the states", "program": "our DFT code", "known_error": "In our tests on 61 crystals, our DFT code and VASP agreed within 0.05 eV on a centre and 1 point on a share nine times in ten, but another choice of orbitals often changes a share by 10 to 60% of itself, and typically moves a centre by 0.1 eV, or by 0.3 for an early metal's d and 0.7 for a metal's p."}, "notes": ["Our DFT code projects the states on free atoms' orbitals, made orthogonal by Löwdin's method, and our own script averages over energy, so counts and shares are approximate.", "A shell's centre is the mean energy of the middle 80% of its filled states, over all its element's atoms, and its marks are the means around their 10% and 90% points. Its count includes its share of the bonds, so a formally empty shell has one too.", "In our tests against measurement (in arXiv:1505.05245 and arXiv:2007.11150), r²SCAN put the d states of Zn and Cd 1.6 to 3.2 eV too high.", "Energies are from the valence-band top, and states are counted down to −17 eV. A shell may have gaps between its marks, so its centre is a mean and needn't be a level. Weight in a distant band can pull a mark far out, and the centre too.", "The shares of the highest filled and the lowest empty state are means over any states that are degenerate with them. Those within 0.3 eV can differ, since a flatter band nearby can outweigh that state.", "The remaining notes are on the crystal's structure and ground state.", "The gap of a halide in r²SCAN+rVV10 is typically 25 to 35% too narrow, by our tests."], "caution": "Some of these results are doubtful; see the notes after them.", "structure": {"cell": {"a": 6.367, "b": 7.518, "c": 6.055}, "sites": [["Zn", "4a", 0.0839, 0.125, 0], ["Cl", "4a", 0.0751, 0.1259, 0.3755], ["Cl", "4a", 0.0807, 0.6268, 0.3744]], "relaxed_in": "r²SCAN+rVV10", "starting_structure": "a calculated one from the Materials Project"}, "values": {"filled_shells": {"Zn 3d": {"electrons_per_atom": 10.0, "centre_eV": -4.97, "lower_mark_eV": -5.4, "upper_mark_eV": -3.5}, "Cl 3p": {"electrons_per_atom": 5.6, "centre_eV": -1.61, "lower_mark_eV": -4.4, "upper_mark_eV": -0.4}}, "shares_within_0.3_eV_of_the_valence_band_top_percent": {"Cl 3p": 93, "Zn 3d": 7, "the rest": 1}, "shares_within_0.3_eV_of_the_conduction_band_bottom_percent": {"Cl 3p": 17, "the rest": 83}, "shares_of_the_highest_filled_state_percent": {"Cl 3p": 92, "Zn 3d": 8}, "shares_of_the_lowest_empty_state_percent": {"Cl 3p": 15, "the rest": 85}}, "ground_state": {"method": "r²SCAN+rVV10", "program": "our DFT code", "energy_above_hull_meV_per_atom": 0, "magnetic_order": "none"}, "notes_on_the_results": {"notes": ["The rest of the states lies in shells that aren't named, such as most elements' outer s, or in no orbital, as between the atoms. At the conduction-band bottom it is so large that the named shells are a poor description. Most metals' empty p shells aren't projected on, so their neighbours' counts and shares take in part of that weight."]}, "run_times": {"this_property": ["Our DFT code, r²SCAN+rVV10 single point with density of states (12 atoms, 4×4×4 k-mesh, 648-point k-mesh for the density of states): 31 s on 16 vCPUs (AMD EPYC)."]}}